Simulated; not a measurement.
{"formula": "ScMgHf2", "space_group": "P4mm", "property": "relaxed structure and formation energy", "method": {"name": "r²SCAN", "program": "dft", "known_error": "On alloys and other crystals with few anions or none in our tests, it missed measured formation enthalpies by 0.05 eV per atom and volumes by 1.5% on average. Its competing phases and elements may have used any of our builds. Put on one zero, their energies agreed within 0.13 meV per atom in nine of ten, but about one magnetic run in fifty ended in another state."}, "notes": ["A learned potential took the relaxation's first steps, and DFT finished it. No distortion of lower symmetry was looked for, except any that an order of spins or orbitals brings, so the crystal may be unstable against one.", "The values with spin–orbit coupling rest on a further run, with no atom moved and the spins started along c. All the others leave it out.", "The hull is built from a list of measured and predicted phases of these elements, in the same method. Most of those were relaxed by a learned potential and then loosely by DFT, which in a few left the potential's cell as it was.", "In our tests the cohesive energies of 22 transition metals missed by 0.4 eV per atom on average, and a compound carries its elements' errors in proportion.", "The states at the Fermi level are averaged over about 0.1 eV.", "A label such as Hf1 counts that element's sites, in the structure's order.", "The formation energy is relative to hcp Sc (ferromagnetic in r²SCAN, unlike the real metal; the moments lower that metal by about 40 meV per Sc atom), hcp Mg and hcp Hf.", "Our list of phases has no other structure of this formula, so none was compared.", "r²SCAN can give a metal moments that are too large, or that the real one lacks, and can choose the wrong order."], "values": {"formation_energy_eV_per_atom": 0.025, "energy_above_hull_meV_per_atom": 44, "cohesive_energy_eV_per_atom": 4.59, "band_gap_eV": 0.0, "states_at_fermi_level_per_eV_per_atom": 0.72, "unenhanced_sommerfeld_coefficient_mJ_per_K2_per_mol_of_atoms": 1.69, "density_g_per_cm3": 7.73, "volume_Å3_per_atom": 22.89, "magnetic_order": "antiferromagnetic", "kind_of_order_is_decided_in_this_method": true, "net_moment_μB_per_formula_unit": 0.0, "formation_energy_with_spin_orbit_eV_per_atom": 0.023, "band_gap_with_spin_orbit_eV": 0.0, "states_at_fermi_level_with_spin_orbit_per_eV_per_atom": 0.73, "dimensions_of_bonding": 3, "is_polar": true, "nearest_neighbours_Å": {"Hf–Hf": 3.09, "Mg–Mg": 3.17, "Sc–Sc": 3.17}, "neighbours": {"Sc": "4 Sc at 3.17 Å, 4 Hf at 3.23 Å and 4 Mg at 3.25 Å [cuboctahedron]", "Mg": "4 Mg at 3.17 Å, 4 Hf at 3.22 Å and 4 Sc at 3.25 Å [cuboctahedron]", "Hf1": "8 Hf (4 at 3.09 and 4 at 3.17 Å) and 4 Mg at 3.22 Å [cuboctahedron]", "Hf2": "8 Hf (4 at 3.09 and 4 at 3.17 Å) and 4 Sc at 3.23 Å [cuboctahedron]"}, "lowest_mixture_of_other_formulas": [{"formula": "ScHf15", "space_group": "P-6m2", "share_of_atoms": 0.533, "formation_energy_eV_per_atom": -0.004, "structure_is_by_analogy": true}, {"formula": "ScMg", "space_group": "Pm-3m", "share_of_atoms": 0.4, "formation_energy_eV_per_atom": -0.039, "structure_is_from": "the Materials Project"}, {"formula": "ScMg3", "space_group": "P6_3/mmc", "share_of_atoms": 0.067, "formation_energy_eV_per_atom": -0.033, "structure_is_from": "the Materials Project"}], "energy_above_that_mixture_meV_per_atom": 44}, "structure": {"cell": {"a": 3.172, "c": 9.103}, "sites": [["Sc", "1a", 0, 0, 0], ["Mg", "1b", 0.5, 0.5, 0.2581], ["Hf", "1a", 0, 0, 0.5121], ["Hf", "1b", 0.5, 0.5, 0.7452]], "relaxed_in": "r²SCAN", "before_relaxation": {"source": "a calculated one from the Alexandria database", "space_group": "P4mm", "cell": {"a": 3.19, "c": 8.948}, "sites": [["Sc", "1a", 0, 0, 0], ["Mg", "1b", 0.5, 0.5, 0.2597], ["Hf", "1a", 0, 0, 0.5143], ["Hf", "1b", 0.5, 0.5, 0.7524]]}}, "run_times": {"relaxation_and_ground_state": ["The learned potential PET-MAD, first guess at the structure, which DFT may not use (4 atoms): 12 s on 4 vCPUs (AMD EPYC).", "r²SCAN single point, 8 runs: from 7 s (4 atoms, 384 k-points, light settings) to 2.4 min (8 atoms, 192 k-points, spin-polarised, light settings) on 4 vCPUs, summing to 3.9 min.", "r²SCAN single point, 2 runs (spin-polarised): 29 s (8 atoms, 1,156 k-points) and 54 s (16 atoms, 108 k-points, light settings) on 16 vCPUs.", "r²SCAN relaxation (4 atoms, 392 k-points, spin-polarised, 6 steps): 33 s on 4 vCPUs (AMD EPYC).", "r²SCAN relaxation, 2 runs (4 atoms, spin-polarised, 5 steps): 38 s (2,250 k-points) and 44 s (2,312 k-points) on 16 vCPUs (AMD EPYC).", "r²SCAN single point, 3 runs (8 atoms, spin-polarised, light settings): from 39 s (192 k-points) to 2.2 min (200 k-points) on 4 vCPUs (AMD EPYC), summing to 3.6 min.", "r²SCAN single point with band energies (8 atoms, 1,156 k-points, bands at 151 k-points, spin-polarised): 32 s on 16 vCPUs (AMD EPYC).", "r²SCAN single point with density of states (8 atoms, 98 k-points, 784-point k-mesh for the density of states, spin-polarised): 16 s on 16 vCPUs (Intel Xeon).", "r²SCAN+SOC single point with density of states (8 atoms, 98 k-points, 784-point k-mesh for the density of states): 30 s on 16 vCPUs (AMD EPYC).", "Together these used 98 vCPU-minutes."]}}